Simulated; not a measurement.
{"formula": "CdTe", "space_group": "R-3m", "property": "band gap under pressure", "method": {"name": "r²SCAN+rVV10, from cells of slightly less and more volume with the shape and atoms relaxed, at 0 K", "program": "dft", "known_error": "In our tests of r²SCAN on nine mostly stiff crystals without moments, the gap's dE/d ln V was on average 1.0 eV from the measured one and its dE/dP 7 meV per GPa, though a soft crystal's error per GPa can be many times that."}, "notes": ["Its molecules, chains or layers are only weakly bound to one another, so the modulus, and any slope per GPa, is rough.", "The slopes leave out spin–orbit coupling, which can change them.", "The remaining notes are on the crystal's structure and ground state.", "The gap in r²SCAN+rVV10 is typically 20 to 30% too narrow, by our tests.", "With spin–orbit coupling a gap in r²SCAN+rVV10 is usually too narrow, so it needn't be nearer the real one than the gap without."], "caution": "Some of these results are doubtful; see the notes after them.", "structure": {"cell": {"a": 4.608, "c": 24.044}, "sites": [["Cd", "6c", 0, 0, 0.2091], ["Te", "6c", 0, 0, 0.084]], "relaxed_in": "r²SCAN+rVV10", "starting_structure": "a calculated one from the Alexandria database"}, "values": {"gap_slope_with_pressure_meV_per_GPa": null, "gap_slope_with_log_volume_eV": null, "least_direct_gap_slope_with_log_volume_eV": null, "hydrostatic_bulk_modulus_GPa": 15.2}, "measured": ["Measured on CdTe (zincblende, F-43m): bulk modulus 42 GPa.", "Measured on CdTe (F-43m): bulk modulus 42.1 GPa.", "Measured on CdTe (4-coordinated): bulk modulus 42 GPa."], "ground_state": {"method": "r²SCAN+rVV10", "program": "dft", "energy_above_hull_meV_per_atom": 118, "band_gap_eV": 1.28, "band_gap_with_spin_orbit_eV": 1.09, "magnetic_order": "none"}, "notes_on_the_results": {"notes": ["With 2% less and more volume (steps of 0.02 in ln V), and the shape and atoms relaxed, the pressure changes by +0.34 and −0.27 GPa, which is a bulk modulus of 15.2 GPa. Each 1% of volume changes a by 0.18% and c by 0.64%.", "The r²SCAN+rVV10 gap changes by −38 meV when squeezed and by +26 meV when stretched. Those make no single slope. The squeezed side alone gives a dE/d ln V of 1.89 eV and the stretched side 1.31, and neither counts as a result.", "The least direct gap changes by +4 meV when squeezed and by −16 meV when stretched. Those make no single slope. The squeezed side alone gives a dE/d ln V of −0.18 eV and the stretched side −0.81, and neither counts as a result.", "In this method a strain lowers the structure's energy, so it is mechanically unstable, and these results are for it with its symmetry kept.", "The remaining notes are on the crystal's structure and ground state.", "The crystal lies 118 meV per atom above another structure of this formula, a measured one (COD 9008840) in space group F-43m."]}, "run_times": {"this_property": ["r²SCAN+rVV10 relaxation in a fixed cell, 7 runs (4 atoms, 256 k-points): from 9 s (1 step) to 15 s (2 steps) on 4 vCPUs (Intel Xeon), summing to 90 s.", "r²SCAN+rVV10 single point with band energies, 3 runs (4 atoms, 64 k-points, bands at 39 k-points): 8 to 9 s each on 4 vCPUs (Intel Xeon), summing to 25 s.", "Together these used 7.7 vCPU-minutes."]}}